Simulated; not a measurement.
{"formula": "MoMnGaN", "space_group": "P-3m1", "property": "magnetic moments under pressure", "method": {"name": "r²SCAN, from cells of slightly less and more volume with the shape and atoms relaxed, at 0 K", "program": "dft", "known_error": "In our tests of r²SCAN on three strongly magnetic metals, the net moment's fall with pressure was within 12% of the measured one in two of them, but three times too small in YFe₂, and in 29 crystals whose d ln m/d ln V was 1 or more, another meta-GGA found no magnetic order in half, and typically differed by a factor of two in the rest."}, "notes": ["The remaining notes are on the crystal's structure and ground state.", "r²SCAN can give a metal moments that are too large, or that the real one lacks, and can choose the wrong order."], "caution": "The crystal's structure or ground state is in some doubt; see the notes after the results.", "structure": {"cell": {"a": 2.873, "c": 13.646}, "sites": [["Mo", "2d", "1/3", "2/3", 0.1012], ["Mn", "2d", "1/3", "2/3", 0.4164], ["Ga", "2d", "1/3", "2/3", 0.7383], ["N", "1a", 0, 0, 0], ["N", "1b", 0, 0, 0.5]], "relaxed_in": "r²SCAN", "starting_structure": "a calculated one from the Open Quantum Materials Database"}, "values": {"log_moment_slope_with_log_volume": 1.32, "hydrostatic_bulk_modulus_GPa": 160}, "ground_state": {"method": "r²SCAN", "program": "dft", "energy_above_hull_meV_per_atom": 121, "magnetic_order": "antiferromagnetic"}, "notes_on_the_results": {"notes": ["With 2% less and more volume (steps of 0.02 in ln V), and the shape and atoms relaxed, in the same magnetic order, the pressure changes by +3.42 and −2.96 GPa, which is a bulk modulus of 160 GPa. Each 1% of volume changes a by 0.35% and c by 0.29%.", "The integral of the spin density's size, which is 0.92 μB per atom, changes by −2.59% when squeezed and by +2.70% when stretched, so d ln m/d ln V is 1.32.", "The remaining notes are on the crystal's structure and ground state.", "In its magnetic order, a distortion strains the crystal by up to 0.7% and shifts atoms by up to 0.04 Å, which is averaged out in the structure that is given."]}, "run_times": {"this_property": ["r²SCAN relaxation in a fixed cell, 9 runs (16 atoms, 480 k-points, spin-polarised): from 69 s to 2.2 min (both of those: 4 steps) on 16 vCPUs (Intel Xeon), summing to 15 min."]}}